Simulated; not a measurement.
{"formula": "BaHf(BO3)2", "space_group": "R-3c", "property": "point defect", "of": {"defect": "Al on Hf's site"}, "method": {"name": "HSE06 supercell at one k-point, with the atoms held where r²SCAN left them after a search in PBEsol, and corrected for its size", "program": "VASP 6.6.1, with our DFT code for the band gap and the permittivities, and pydefect 0.10.1 for the correction", "known_error": "Only two deep acceptors' levels were checked, which were 0.06 and 0.13 eV deeper than measured; it binds localised holes less deeply than our study in r²SCAN, by up to 2 eV in the widest gaps."}, "notes": ["Charges from +1 to −1 were calculated, in a supercell of 80 atoms whose images lie 10.3 Å apart. There, at one mean-value k-point, away from Γ, VASP relaxed eight defect structures with PBEsol, and then, with r²SCAN, the best at each charge that the defect held. A relaxation stops, often at its first step in the second functional, once it is predicted to gain under 4 meV more in the first or 8 meV in the second, and that gain is counted. One that runs out of steps may have up to 50 meV left. The size correction (after Kumagai and Oba) uses a static permittivity of 11.3 to 12.9 by axis.", "Only the nearest neighbours are listed, so longer bonds may be left out.", "The remaining notes are on the crystal's structure and ground state.", "The gap in r²SCAN is typically 20 to 30% too narrow, by our tests."], "caution": "Some of these results are doubtful; see the notes after them.", "values": {"host_band_gap_eV": 6.59, "stable_charges": [0, -1], "further_charges_may_be_stable": true, "transition_levels": [{"charges": "0/-1", "above_valence_band_eV": 0.77, "below_conduction_band_eV": 5.83}]}, "structure": {"cell": {"a": 5.155, "c": 33.952}, "sites": [["Ba", "6a", 0, 0, 0.25], ["Hf", "6b", 0, 0, 0], ["B", "12c", 0, 0, 0.1312], ["O", "36f", 0.0334, 0.4593, 0.2971]], "relaxed_in": "r²SCAN", "starting_structure": "a measured one from the Crystallography Open Database"}, "ground_state": {"method": "r²SCAN", "program": "our DFT code", "energy_above_hull_meV_per_atom": 0, "magnetic_order": "none"}, "notes_on_the_results": {"notes": ["VASP then ran HSE06 on three of the defect's structures and on the perfect cell, with the atoms held. Those are the states that were stable in r²SCAN or might become so, and the hybrid hasn't tested any other charge. The valence-band top is the perfect cell's highest level, moved by r²SCAN's step from its k-point to the true top, and the gap of 6.6 eV is HSE06's by our DFT code. These values leave out spin–orbit coupling, which narrows the ground state's gap by 0.02 eV.", "As the Fermi level rises through the gap, the defect's charge goes from 0 to −1. (0/−1) lies 0.77 eV above the valence-band top and 5.83 eV below the conduction-band bottom. No positive state was found to be stable in the gap (but no starting structure put a second hole into the first one's distortion).", "Counting from the valence-band top, the study from r²SCAN's energies, in the same gap, has (0/−1) at 1.51 eV. That study's energy at a charge of 0 isn't plain r²SCAN's, whose self-interaction tends to spread a carrier. The trapped hole's energy is taken from its orbital, as calculated in the same structure without that carrier.", "At a charge of −1, it has 6 O at 1.93 Å, where Hf had 6 O at 2.07 Å. At a charge of 0, with one unpaired electron and 62% of the atoms' spin on one O, it has 6 O at 1.86 to 2.10 Å, where Hf had 6 O at 2.07 Å.", "With self-interaction taken out, the study in r²SCAN traps a hole 1.51 eV from the valence-band top, at a charge of 0. Methods can differ by half an eV or more on such a carrier, even on one structure.", "At a charge of +1, r²SCAN's own state would be stable. It is left out, since this method can't put a further hole's energy on the same footing as the trapped first one's, so the defect may well turn positive.", "HSE06 often makes so wide a gap too narrow, by a few tenths of an eV or, in the widest, by over 2 eV, so levels may lie further from one edge or both than is given, and one just inside the true gap may be missed.", "The remaining notes are on the crystal's structure and ground state.", "The crystal's relaxation began in space group R3c with 20 atoms in the primitive cell, and ended within 0.03 Å of the higher symmetry of space group R-3c."]}, "run_times": {"this_property": ["Our DFT code, r²SCAN single point, 2 runs (20 atoms): 16 s (49 k-points) and 29 s (196 k-points) on 4 vCPUs (Intel Xeon).", "Our DFT code, HSE06 single point with band energies (20 atoms, 25 k-points, bands at 1 k-point): 49 s on 16 vCPUs (AMD EPYC).", "Our DFT code, r²SCAN single point with band energies (20 atoms, 100 k-points, bands at 4 k-points): 16 s on 4 vCPUs (AMD EPYC).", "Our DFT code, r²SCAN DFPT Γ-point phonons, permittivity and Born charges with their ground state (20 atoms, 49 k-points, further k-points of its own for the field's response): 3.3 min on 4 vCPUs (Intel Xeon 6975P-C).", "pydefect, finite-size charge corrections, 14 runs: 2 to 4 s each on 4 vCPUs (AMD EPYC), summing to 34 s.", "Its runs, timed or not, include those on the perfect crystal, and the semilocal search for the defect's structures."]}}